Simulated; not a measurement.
{"formula": "CuInS2", "space_group": "P-4m2", "property": "spin–orbit splittings at the band edges", "method": {"name": "r²SCAN with spin–orbit coupling", "program": "dft", "known_error": "In our tests on 11 semiconductors with no atom heavier than tellurium, r²SCAN's split-off energies were typically 5% under the measured ones (in Carrier and Wei, arXiv:cond-mat/0403409), while its gaps are usually too narrow, and its spin splittings have had only one test against measurement (Sakano et al., arXiv:1205.3005)."}, "notes": ["The bands, and so the gap, were made self-consistent with spin–orbit coupling, with no atom moved.", "The remaining notes are on the crystal's structure and ground state.", "r²SCAN puts Cu's and Ag's filled d levels too high, so such a compound's gap is typically 0.6 to 1.1 eV too narrow, and can close."], "caution": "Some of these results are doubtful; see the notes after them.", "values": {"r²SCAN_gap_without_the_coupling_eV": 0.32, "r²SCAN_gap_with_the_coupling_eV": 0.29, "valence_top_at": "Γ", "conduction_bottom_at": "Γ", "valence_split_off_energy_eV": 0.059, "valence_spin_splitting_meV": 0, "valence_spin_splitting_coefficient_α_eV_Å": "under 0.05", "conduction_spin_splitting_meV": 1, "conduction_spin_splitting_coefficient_α_eV_Å": 0.25}, "measured": ["Measured on CuInS2 (chalcopyrite, I-42d): band gap 1.53 eV (300 K).", "Measured on CuInS2 (chalcopyrite, I-42d): band gap 1.55 eV (single crystal, optical absorption)."], "structure": {"cell": {"a": 3.932, "c": 5.489}, "sites": [["Cu", "1a", 0, 0, 0], ["In", "1c", 0.5, 0.5, 0.5], ["S", "2g", 0, 0.5, 0.222]], "relaxed_in": "r²SCAN", "starting_structure": "a calculated one from the Open Quantum Materials Database"}, "ground_state": {"method": "r²SCAN", "program": "dft", "energy_above_hull_meV_per_atom": 0, "magnetic_order": "none"}, "notes_on_the_results": {"notes": ["r²SCAN's gap with the coupling, 0.29 eV, is well under HSE06's with spin–orbit coupling, 1.09, which can make the spin splittings many times too large.", "Without the coupling, the valence edge at Γ has three levels within 25 meV. With it, the second pair of levels there lies 54 meV lower than the first, and the third 70 meV lower. That fits one threefold level which the crystal field has split, with a split-off energy of 59 meV, though the levels' orbitals weren't examined. The coupling has the reverse of its sign in p orbitals, so papers often give this energy a minus sign.", "Without the coupling, the conduction edge isn't a threefold level that lies clear of the other bands, so it gets no split-off energy.", "Spins at the valence edge: the band's two branches lie within 1 meV of each other. Near Γ they have no splitting that is linear in k, or one with a coefficient under 0.05 eV Å.", "Spins at the conduction edge: the band's two branches lie 1.4 meV apart. Near Γ they part by 2αk, with a linear coefficient α of 0.25 eV Å across [0 0 1] and next to nothing along it. The spins turn the opposite way to k as k goes round the point, in Dresselhaus's pattern. Their component along any one axis makes up at most 50% of their squared length, with each direction of k weighted by its splitting squared."]}, "run_times": {"this_property": ["r²SCAN+SOC single point with band energies (4 atoms, 245 k-points, with a search for the band edges): 24 s on 16 vCPUs (AMD EPYC)."]}}